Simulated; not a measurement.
{"formula": "Hg2InAlCl4", "space_group": "Cm", "property": "refractive index and optical absorption", "method": {"name": "r²SCAN+rVV10 by independent particles, moved to HSE06's gap, without excitons, local fields, phonons or spin–orbit coupling", "program": "dft", "known_error": "In our tests on 54 crystals with direct gaps over 1.2 eV, it missed the refractive index measured below the gap by 3% on average, while Abbe numbers were about a quarter too high, and absorption near the edge was often only half the measured."}, "notes": ["If p, d or f levels of Hg form a band edge, spin–orbit coupling mixes them, which can shrink the spread between polarisations.", "The onsets share the error of HSE06's gap. In our tests on 150 semiconductors to which it gave 1 to 4 eV, HSE06 missed the measured gap by 0.3 eV on average, and was up to about 1 eV too narrow in ionic ones.", "Coordinates of k are in the reciprocal axes of the conventional cell.", "The remaining notes are on the crystal's structure and ground state.", "With spin–orbit coupling a gap in r²SCAN+rVV10 is usually too narrow, so it needn't be nearer the real one than the gap without."], "caution": "Some of these results are doubtful; see the notes after them.", "structure": {"cell": {"a": 5.962, "b": 12.504, "c": 6.323, "beta": 97.09}, "sites": [["Hg", "4b", 0, 0.2267, 0], ["In", "2a", 0.0304, 0, 0.1781], ["Al", "2a", 0.5447, 0, 0.6496], ["Cl", "2a", 0.4909, 0, 0.9831], ["Cl", "2a", 0.906, 0, 0.6501], ["Cl", "4b", 0.4038, 0.1412, 0.4962]], "relaxed_in": "r²SCAN+rVV10", "starting_structure": "a calculated one from the Alexandria database"}, "values": {"refractive_index_at_long_wavelengths": 2.62, "electronic_permittivity": 6.84, "refractive_index_at_589_nm": 2.35, "refractive_index_at_589_nm_by_polarisation": {"along a": 2.26, "perpendicular to the ab plane": 2.17, "along b": 2.76}, "birefringence_at_long_wavelengths": 0.997, "birefringence_at_589_nm": 0.595, "abbe_number": null, "onset_of_direct_absorption_at_1_per_μm_eV": 1.15, "onset_above_band_gap_eV": 0.15, "onset_of_direct_absorption_at_10_per_μm_eV": 1.31, "direct_absorption_at_589_nm_per_μm": 17, "efficiency_of_an_ideal_solar_cell_0.5_μm_thick_by_direct_absorption_percent": 27.5}, "ground_state": {"method": "r²SCAN+rVV10", "program": "dft", "energy_above_hull_meV_per_atom": 59, "magnetic_order": "none"}, "notes_on_the_results": {"notes": ["Every transition is moved up by 0.02 eV, which makes the least direct gap 1.15 eV, as in HSE06. The band gap in HSE06 is 1.00 eV, and without phonons nothing is absorbed between the two.", "The transition across r²SCAN+rVV10's least direct gap, at the zone-boundary point k = (0, 1, 0.5), is allowed: its Kane energy 2|p|²/m is 4.38 eV, as a mean over polarisations. Another strong transition lies only 0.13 eV higher, and isn't counted.", "Some polarisation reaches 1 per μm at 1.15 eV, and at 1.79 eV all of them do, a spread of 0.64 eV. The first polarisation lies at 4° from a and the last perpendicular to the ab plane, 85° apart.", "Up to 8 eV, the mean ε₂, smoothed by 0.1 eV, has 6 peaks, of which the lowest in energy and the most prominent are 5.5 at 1.4 eV, 5.0 at 3.1 eV, 3.5 at 4.0 eV and 3.6 at 5.7 eV.", "Light of 589 nm lies above the direct gap, so the index there is the real part of a complex one, which we haven't tested and which can change fast with the wavelength. The mean index doesn't rise from 656 nm to 486, where it is 2.45 and 2.40, so it has no Abbe number.", "Sunlight (AM1.5G) offers 48.1 mA/cm² above the band gap of 1.00 eV, of which a film 500 nm thick on a mirror, with no reflection at its front, absorbs 42.2 by direct transitions. With only the radiative loss of a perfect absorber with that gap, a film's efficiency would be 27.5%.", "Spin–orbit coupling, which is left out, narrows the least direct gap by 0.21 eV, and may move the onsets by as much.", "The remaining notes are on the crystal's structure and ground state.", "The crystal's relaxation began in space group P1 with 8 atoms in the primitive cell, and ended within 0.03 Å of the higher symmetry of space group Cm.", "At its size, the gap in r²SCAN+rVV10 is typically 20 to 40% too narrow, by our tests, and can be under half the real one."]}, "run_times": {"this_property": ["HSE06 single point with band energies (8 atoms, 72 k-points, bands at 7 k-points): 46 s on 16 vCPUs (Intel Xeon).", "r²SCAN+rVV10 single point with independent-particle optics (8 atoms, 72 k-points, 84 bands, k·p interpolation between the k-points): 94 s on 4 vCPUs (Intel Xeon).", "r²SCAN+rVV10 single point with independent-particle optics (8 atoms, 72 k-points, 1 k-point for the optics, 14 empty bands): 63 s on 4 vCPUs (Intel Xeon).", "Together these used 23 vCPU-minutes."]}}